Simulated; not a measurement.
{"formula": "LiAc4PtO8", "space_group": "Cmmm", "property": "relaxed structure and formation energy", "method": {"name": "r²SCAN", "program": "dft", "known_error": "On oxides and halides in our tests, it missed measured formation enthalpies by 0.07 eV per atom and volumes by 1% on average."}, "notes": ["A learned potential took the relaxation's first steps, and DFT finished it. No distortion of lower symmetry was looked for, except any that an order of spins or orbitals brings, so the crystal may be unstable against one.", "The values with spin–orbit coupling rest on a further run, with no atom moved and the spins started along c. All the others leave it out.", "The hull is built from a list of measured and predicted phases of these elements, in the same method. Most of those were relaxed by a learned potential and then loosely by DFT, which in a few left the potential's cell as it was.", "In our tests the cohesive energies of 22 transition metals missed by 0.4 eV per atom on average, and a compound carries its elements' errors in proportion.", "A label such as Ac1 counts that element's sites, in the structure's order.", "The formation energy is relative to bcc Li, fcc Pt, fcc Ac and O₂ molecules.", "Our list of phases has no other structure of this formula, so none was compared.", "Actinium has no stable isotope, so this crystal is radioactive.", "Its gap is called direct or indirect in the zone of the magnetic cell, which is twice as large as the crystal's primitive cell and folds its bands.", "With spin–orbit coupling a gap in r²SCAN is usually too narrow, so it needn't be nearer the real one than the gap without.", "The magnetic orders were compared without spin–orbit coupling, which is strong on Pt, and can change which is lowest.", "r²SCAN can choose the wrong magnetic order, or give one to a crystal that really has none."], "caution": "Some of these results are doubtful; see the notes after them.", "values": {"formation_energy_eV_per_atom": -2.968, "energy_above_hull_meV_per_atom": 0, "cohesive_energy_eV_per_atom": 6.12, "band_gap_eV": 0.46, "gap_is_direct": false, "least_direct_gap_eV": 0.49, "density_g_per_cm3": 9.12, "volume_Å3_per_atom": 16.11, "magnetic_order": "antiferromagnetic", "kind_of_order_is_decided_in_this_method": true, "net_moment_μB_per_formula_unit": 0.0, "formation_energy_with_spin_orbit_eV_per_atom": -2.967, "band_gap_with_spin_orbit_eV": 0.34, "dimensions_of_bonding": 3, "is_polar": false, "nearest_neighbours_Å": {"Pt–O": 2.0, "Li–O": 2.14, "Ac–O": 2.46}, "neighbours": {"Li": "4 O at 2.14 Å [LiO₄ square]", "Pt": "4 O at 2.00 Å [PtO₄ square]", "Ac1": "8 O (4 at 2.46 and 4 at 2.84 Å) [AcO₈ cube]", "Ac2": "8 O (4 at 2.47 and 4 at 2.85 Å) [AcO₈ cube]", "O1": "4 Ac (2 at 2.46 and 2 at 2.47 Å)", "O2": "1 Pt at 2.00 Å, 1 Li at 2.14 Å and 4 Ac (2 at 2.84 and 2 at 2.85 Å)"}, "shortest_distances_of_other_pairs_Å": {"Li–Ac": 3.51, "Pt–Ac": 3.51, "Ac–Ac": 3.88}, "lowest_mixture_of_other_formulas": [{"formula": "Ac4PtO7", "space_group": "C2/m", "share_of_atoms": 0.545, "formation_energy_eV_per_atom": -3.129, "structure_is_from": "Alexandria"}, {"formula": "LiAc2PtO6", "space_group": "P2_1/c", "share_of_atoms": 0.195, "formation_energy_eV_per_atom": -2.476, "structure_is_from": "Alexandria"}, {"formula": "Ac2O3", "space_group": "P-3m1", "share_of_atoms": 0.162, "formation_energy_eV_per_atom": -3.6, "structure_is_from": "the Materials Project"}, {"formula": "Li8PtO6", "space_group": "R-3", "share_of_atoms": 0.097, "formation_energy_eV_per_atom": -1.796, "structure_is_from": "the Materials Project"}], "energy_above_that_mixture_meV_per_atom": -20}, "structure": {"cell": {"a": 5.857, "b": 13.137, "c": 5.861}, "sites": [["Li", "2a", 0, 0, 0], ["Pt", "2c", 0.5, 0, 0.5], ["Ac", "4i", 0, 0.3524, 0], ["Ac", "4j", 0, 0.1488, 0.5], ["O", "8m", 0.25, 0.25, 0.2482], ["O", "8o", 0.2578, 0, 0.2583]], "relaxed_in": "r²SCAN", "before_relaxation": {"source": "a guess, made by putting other elements into another crystal's structure, and relaxing or resizing it with learned potentials", "space_group": "Cmmm", "cell": {"a": 5.819, "b": 12.951, "c": 5.82}, "sites": [["Li", "2a", 0, 0, 0], ["Pt", "2c", 0.5, 0, 0.5], ["Ac", "4i", 0, 0.3541, 0], ["Ac", "4j", 0, 0.1461, 0.5], ["O", "8m", 0.25, 0.25, 0.2486], ["O", "8o", 0.2522, 0, 0.2529]]}}, "notes_on_the_results": {"notes": ["Through its 4 O, Li shares edges with 8 Ac, and corners with 4 Pt. Through its 4 O, Pt shares edges with 8 Ac, and corners with 4 Li. Through its 8 O, each Ac shares a face with 1 Ac, edges with 2 Li, 2 Pt and 8 Ac, and corners with 4 Ac.", "The relaxed crystal is itself among the listed phases, one built by analogy with a form of LiLa₄AuO₈.", "Spin–orbit coupling changes the gap by at most a third, and on average narrows the direct gaps by under a third of the least one, so the bands are taken not to be inverted by it. Its band edges weren't searched for again with spin–orbit coupling, so its gap with that may be too wide.", "Without a U, the gap in r²SCAN of a compound with moments on an open d shell can be several times too narrow."]}, "run_times": {"relaxation_and_ground_state": ["The learned potential PET-MAD, first guess at the structure, which DFT may not use (14 atoms): 10 s on 4 vCPUs (Intel Xeon).", "r²SCAN single point, 8 runs (14 atoms): from 10 s (75 k-points, light settings) to 51 s (90 k-points, spin-polarised, light settings) on 4 vCPUs, summing to 4.6 min.", "r²SCAN single point, 9 runs (spin-polarised): from 10 s (28 atoms, 45 k-points, light settings) to 47 s (28 atoms, 150 k-points) on 16 vCPUs (AMD EPYC), summing to 3.6 min.", "r²SCAN relaxation (14 atoms, 96 k-points, spin-polarised, 7 steps): 83 s on 16 vCPUs (AMD EPYC).", "r²SCAN single point with band energies, 4 runs (28 atoms, spin-polarised): from 29 s (36 k-points, bands at 10 k-points) to 2.0 min (150 k-points, bands at 107 k-points) on 16 vCPUs (AMD EPYC), summing to 6.0 min.", "r²SCAN+SOC single point with band energies (28 atoms, 36 k-points, bands at 10 k-points): 4.8 min on 16 vCPUs (AMD EPYC).", "Together these used 4.5 vCPU-hours."]}}